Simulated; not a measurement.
{"formula": "CuBSe2", "space_group": "I-42d", "property": "core-level shift in X-ray photoemission", "of": {"line": "Se 3d", "reference": "2H-NbSe₂, in space group 194"}, "method": {"name": "r²SCAN without spin–orbit coupling, with a core electron taken out of one atom in a supercell of 64 atoms, and the valence electrons relaxed (ΔSCF). Our own script subtracts the reference crystal's result", "program": "VASP 6.6.1, with our DFT code and pydefect 0.10.1 for a charged supercell's images", "known_error": "In our tests on 31 lines of mostly covalent crystals with a gap and no oxygen or halogen, it missed the measured shifts by 0.3 eV on average, usually too high, and by about 0.9 in diamond, AlN and ZnS, while in ionic oxides most shifts were about 1 eV too high."}, "notes": ["The hole leaves the supercell charged. The screening part includes a correction of +0.23 eV for its periodic images, with the electrons' permittivity of 8.7 to 8.9 that our DFT code gives in r²SCAN.", "Counted from the valence band's top, as the known error's measurements of such crystals are too, a shift tells as much of that top as of the atom's charge. Counted from the Fermi level, as most spectra are, the line would lie higher by up to that top's real distance from the conduction band. The top is r²SCAN's, whose error differs between kinds of state, so a small shift between two crystals with unlike tops may be the functional's.", "A positive shift is a higher binding energy than the reference's. The initial-state part is from the level's depth in the ground state, and the screening part is positive where the hole is screened less well than in the reference. Satellites, vibrations and surfaces are left out.", "The level's depth is from the crystal's own cell, and the screening part from two runs of the supercell with the same settings, with the hole and without. There the hole's atom is a species of its own, and the others may have softer PAW files.", "The reference was calculated at its measured structure.", "The remaining notes are on the crystal's structure and ground state.", "r²SCAN puts Cu's and Ag's filled d levels too high, so such a compound's gap is typically 0.6 to 1.1 eV too narrow, and can close."], "structure": {"cell": {"a": 5.287, "c": 9.67}, "sites": [["Cu", "4a", 0, 0, 0], ["B", "4b", 0, 0, 0.5], ["Se", "8d", 0.2963, 0.25, 0.125]], "relaxed_in": "r²SCAN", "starting_structure": "a calculated one from the Materials Project"}, "values": {"binding_energy_from_the_valence_band_top_eV": 55.07, "binding_energy_shift_eV": 1.97, "initial_state_part_eV": 1.28, "screening_part_eV": 0.69, "counted_from": "the valence band's top", "reference_counted_from": "the Fermi level"}, "ground_state": {"method": "r²SCAN", "program": "our DFT code", "energy_above_hull_meV_per_atom": 42, "magnetic_order": "none"}, "run_times": {"this_property": ["Our DFT code, r²SCAN DFPT permittivity and Born charges with their ground state (8 atoms, 128 k-points, 128-point k-mesh for the density and further k-points of its own for the field's response): 36 s on 4 vCPUs (AMD EPYC).", "pydefect, image-charge correction: 2 s on 4 vCPUs (AMD EPYC).", "Its runs, timed or not, include those on its reference."]}}